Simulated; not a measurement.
{"formula": "Ba3Bi2TeO9", "space_group": "P-3c1", "property": "relaxed structure and ground state", "method": {"name": "AM05", "program": "VASP 6.6.1", "in_general": "The crystal is relaxed with density functional theory in VASP, a plane-wave PAW code, using AM05, a GGA functional, with spin. DFT starts from a learned potential's guess (PET-MAD or PET-OMat) where that lies near the starting structure, and from the starting structure too where the guess goes far. A few collinear magnetic orders are tried wherever a moment survives, and the relaxation keeps the starting symmetry unless such an order lowers it. All this is at 0 K, for perfectly ordered crystals, without zero-point energy, spin–orbit coupling, a Hubbard U or long-range dispersion forces. VASP gives the energies, forces and stresses, and our own optimiser moves the atoms and the cell, with the stress corrected for the finite cutoff.", "caveats": ["Spin–orbit coupling, which is left out, may narrow this gap. In our tests on 266 insulators with bismuth, pooled over methods from PBE and r²SCAN to hybrids and G₀W₀, it took 0.45 eV off the gap in the median, and up to 1.7."]}, "structure": {"cell": {"a": 6.201, "c": 14.782}, "sites": [["Ba", "2a", 0, 0, 0.25], ["Ba", "4d", "1/3", "2/3", 0.082], ["Bi", "4d", "1/3", "2/3", 0.3328], ["Te", "2b", 0, 0, 0], ["O", "6f", 0.4396, 0, 0.25], ["O", "12g", 0.072, 0.2868, 0.9243]], "relaxed_in": "AM05", "starting_structure": "a measured one from the Crystallography Open Database", "before_relaxation": {"space_group": "P-3c1", "cell": {"a": 6.183, "c": 14.864}, "sites": [["Ba", "2a", 0, 0, 0.25], ["Ba", "4d", "1/3", "2/3", 0.081], ["Bi", "4d", "1/3", "2/3", 0.3314], ["Te", "2b", 0, 0, 0], ["O", "6f", 0.4543, 0, 0.25], ["O", "12g", 0.0866, 0.2882, 0.926]]}}, "values": {"volume_Å3_per_atom": 16.41, "density_g_per_cm3": 7.43, "band_gap_eV": 2.23, "least_direct_gap_eV": 2.26, "magnetic_order": "none"}, "measured": ["Measured at an unlisted temperature: a = 6.183 Å and c = 14.864 Å (Park and Woodward, International Journal of Inorganic Materials 2, 153, 2000; COD 1521722). The relaxed volume is the same. In the measured cell, the relaxed fractional coordinates put every atom within 0.10 Å of its measured place."], "notes_on_the_results": {"notes": ["Relaxed Ba₃Bi₂TeO₉: space group P-3c1, 30 atoms in the primitive cell, 16.41 Å³ per atom, 7.43 g/cm³", "Neighbours: Ba1 has 9 O (3 at 2.73 and 6 at 3.03 Å) [3 more O at 3.48 Å]. Ba2 has 9 O (3 at 2.67, 3 at 3.08 and 3 at 3.13 Å) [3 more O at 3.55 Å]. Bi has 6 O (3 at 2.20 and 3 at 2.49 Å). Te has 6 O at 1.95 Å [TeO₆ octahedron]. O1 has 2 Bi at 2.20 Å (160° apart) and 3 Ba (1 at 2.73 and 2 at 3.08 Å). O2 has 1 Te at 1.95 Å, 1 Bi at 2.49 Å and 3 Ba (1 at 2.67, 1 at 3.03 and 1 at 3.13 Å). The shortest Ba–Bi distance is 3.68 Å.", "Elemental O couldn't be calculated in AM05, so there is no formation energy.", "Magnetism: no moments survive from a start with parallel spins.", "Band gap (AM05): 2.23 eV, indirect, from a point near k = (0.01, 0.24, 0.11) to a point near k = (0, 0.35, 0.26). At their nearest, the two edges' k-points lie 0.14 Å⁻¹ apart. The least direct gap is 2.26 eV, at a point near k = (0, 0.31, 0.28). Spin–orbit coupling, which is left out, may narrow this gap. In our tests on 266 insulators with bismuth, pooled over methods from PBE and r²SCAN to hybrids and G₀W₀, it took 0.45 eV off the gap in the median, and up to 1.7. Here k is in the reciprocal axes of the conventional cell."]}, "run_times": {"this_calculation": ["VASP, AM05 single point, 2 runs (30 atoms): 2.8 min (50 k-points) and 4.1 min (9 k-points, spin-polarised, light settings) on 32 vCPUs (AMD EPYC).", "The learned potential PET-OMat, finite-difference Hessian to precondition DFT's relaxation (30 atoms): 19 s on 4 vCPUs (AMD EPYC).", "VASP, AM05 relaxation (30 atoms, 9 k-points, 3 steps): 3.6 min on 32 vCPUs (AMD EPYC).", "VASP, AM05 single point with band energies (30 atoms, 36 k-points, bands at 162 k-points): 20 min on 32 vCPUs (AMD EPYC).", "Together these used 17 vCPU-hours."]}}